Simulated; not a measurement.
{"formula": "Y2Co2B2CN", "space_group": "P4mm", "property": "Bader charges", "method": {"name": "r²SCAN, with Bader's analysis of the density", "program": "our DFT code", "known_error": "In our tests on over 100 crystals, our DFT code's and VASP's mean charges of an element differed by 0.01 e in the median, and by about 0.3 e at most, in perchlorates, where our DFT code's match a calculation with all the electrons."}, "notes": ["A Bader charge is not an oxidation state: in a salt it's usually smaller, and in an alloy it also counts how the atoms share the space.", "Our own script averages the atoms' charges, and gives any maximum of the density on a bond between two like atoms of a non-metal or metalloid to those atoms.", "Electrons between the atoms, as in an electride, count as an atom's unless the density has a maximum there.", "The remaining notes are on the crystal's structure and ground state.", "r²SCAN can give a metal moments that are too large, or that the real one lacks, and can choose the wrong order."], "values": {"mean_charges_e": {"Y": 1.9, "Co": -0.12, "B": 0.37, "C": -2.23, "N": -2.08}, "mean_basin_volumes_Å3": {"Y": 12.8, "Co": 11.8, "B": 6.7, "C": 15.8, "N": 14.2}}, "structure": {"cell": {"a": 3.502, "c": 7.563}, "sites": [["Y", "1a", 0, 0, 0], ["Y", "1b", 0.5, 0.5, 0.3305], ["Co", "2c", 0.5, 0, 0.6713], ["B", "1a", 0, 0, 0.5222], ["B", "1b", 0.5, 0.5, 0.8201], ["C", "1a", 0, 0, 0.3202], ["N", "1b", 0.5, 0.5, 0.0158]], "relaxed_in": "r²SCAN", "starting_structure": "a calculated one from the Open Quantum Materials Database"}, "ground_state": {"method": "r²SCAN", "program": "our DFT code", "energy_above_hull_meV_per_atom": 35, "magnetic_order": "antiferromagnetic"}, "run_times": {"this_property": ["Our DFT code, r²SCAN single point with Bader charges (16 atoms, 512 k-points, spin-polarised): 34 s on 16 vCPUs (AMD EPYC)."]}}